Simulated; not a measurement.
{"formula": "CaV2O6", "space_group": "C2/m", "property": "point defect", "of": {"defect": "interstitial O"}, "method": {"name": "r²SCAN supercell at one k-point, searched from several starting structures in PBEsol, corrected for its size, and set against HSE06's band edges", "program": "VASP 6.6.1, with our DFT code for the band edges and the permittivity, and pydefect 0.10.1 for the correction"}, "notes": ["Charges from +4 to −2 were calculated, in a supercell of 54 atoms whose images lie 9.5 Å apart. There, at one mean-value k-point, away from Γ, VASP relaxed 25 defect structures with PBEsol, and then, with r²SCAN, the best at each charge that the defect held. A relaxation stops, often at its first step in the second functional, once it is predicted to gain under 4 meV more in the first or 8 meV in the second, and that gain is counted. One that runs out of steps may have up to 50 meV left. The size correction (after Kumagai and Oba) uses a static permittivity of 7.4 to 17.5 by axis.", "Each charge's spin was chosen at a k-point that splits degenerate levels, and in PBEsol unless another came close there, so a higher one may be the true one. Only its likeliest places were calculated, so a lower one may have been missed. Only the nearest neighbours are listed, so longer bonds may be left out.", "The remaining notes are on the crystal's structure and ground state.", "A crystal with this formula and space group has been made, but this one began from another, predicted structure, and needn't have the same arrangement of atoms.", "In our tests on thirteen oxides of pentavalent V, the gap in r²SCAN was from 13% narrower than the measured one to 30% wider, and more often wider."], "caution": "Some of these results are doubtful; see the notes after them.", "values": {"stable_charges": null, "transition_levels": null, "formation_energy_with_fermi_level_at_valence_band_top_eV": null, "formation_energy_with_fermi_level_in_mid_gap_eV": null}, "structure": {"cell": {"a": 10.111, "b": 3.636, "c": 7.131, "beta": 103.51}, "sites": [["Ca", "2a", 0, 0, 0], ["V", "4i", 0.2362, 0, 0.6712], ["O", "4i", 0.0901, 0, 0.7282], ["O", "4i", 0.246, 0, 0.3964], ["O", "4i", 0.36, 0, 0.874]], "relaxed_in": "r²SCAN", "starting_structure": "a calculated one from the Alexandria database"}, "ground_state": {"method": "r²SCAN", "program": "our DFT code", "energy_above_hull_meV_per_atom": 0, "magnetic_order": "none"}, "notes_on_the_results": {"notes": ["The band edges are HSE06's, by our DFT code, 4.5 eV apart. Aligned by the mean electrostatic potential, HSE06's valence-band top lies 0.72 eV below r²SCAN's, and its conduction-band bottom 0.63 eV above r²SCAN's, whose gap is 3.16 eV with the supercell's settings. Unless it is said below, a deep level stays put while those edges move, so its depth changes by that edge's shift.", "The defect's levels aren't settled, since at a charge of +4 the whole cell rearranged. Started from the same rearrangement, the perfect supercell gains nothing that matters in PBEsol, so the rearrangement is the defect's own, and reaches too far for this cell.", "The study goes on without counting those runs of the defect, so none of the numbers below is settled. As the Fermi level rises through the gap, the defect's charge goes from +3 to +2, then +1, then 0, then −2. (+3/+2) lies 0.55 eV above the valence-band top and 3.95 eV below the conduction-band bottom. (+2/+1) lies 0.64 eV above the valence-band top and 3.86 eV below the conduction-band bottom. (+1/0) lies 1.27 eV above the valence-band top and 3.24 eV below the conduction-band bottom. (0/−2) lies 3.68 eV above the valence-band top and 0.83 eV below the conduction-band bottom. It takes more than one electron at once (negative U), and there the charge −1 lies 0.45 eV higher.", "At a charge of −2, it has 2 V at 1.85 to 1.90 Å, and 2 O atoms have moved 0.6 to 0.8 Å away from it. At a charge of 0, it has 1 O at 1.48 Å, and one O atom has moved 0.8 Å away from it. At a charge of +1, with one unpaired electron and 84% of the atoms' spin on two O, it has 1 O at 1.34 Å. At a charge of +2, it has 2 O at 1.44 to 1.48 Å. At a charge of +3, with one unpaired electron and 78% of the atoms' spin on two O, it has 2 O at 1.33 to 1.41 Å, and 2 O atoms have moved 0.6 to 0.7 Å towards it.", "Formation energy, not settled: 1.83 eV with the Fermi level in mid-gap (−0.63 eV at the valence-band top and 0.18 eV at the conduction-band bottom), under the conditions of growth that favour the defect most, with a chemical potential, counted from the element at 0 K, of −1.10 eV for O, in equilibrium with O₂ gas at 1000 K and 1 bar. Under the conditions that favour it least, it costs 0.59 eV more. Where the energy is below zero, the defect would form until it had moved the Fermi level.", "At a charge of −2 the defect can capture a hole from the valence-band top, which frees 3.23 eV. Its luminescence isn't settled, since its levels aren't, so these numbers are only for information. The atoms then move, by 4.3 amu^½ Å in mass-weighted distance, and give 1.27 eV to phonons, so the emission peaks at 1.96 eV. Of that relaxation, 0.34 eV is the correction for the cell's size, mostly for the ions' polarisation beyond it. The motion and its forces are only those within the cell. By the forces that set off that motion, the phonons' mean energy is 51 meV, and so the Huang–Rhys factor is 25. That makes the band 0.60 eV wide at half its height in the cold, and 0.69 eV at 300 K. The two states' parabolas cross 0.76 eV up, which is the classical barrier to capture without light. Any error in HSE06's gap passes into these energies. This capture is at the level (−1/−2), 3.23 eV above the valence-band top and 1.28 eV below the conduction-band bottom. That isn't among the levels above, since the state at a charge of −1 misses being stable by 0.45 eV where it comes nearest. In that state, with one unpaired electron and 83% of the atoms' spin on two O, it has 2 V at 1.95 to 2.08 Å, 1 O at 2.04 Å and 1 Ca at 2.60 Å, and one O atom has moved 0.9 Å away from it.", "At a charge of +4 at least one starting structure didn't settle, or rearranged the whole cell, and is left out.", "These further numbers aren't settled. Another state at a charge of +4 isn't counted, since the whole cell rearranged. If it is counted, then by r²SCAN's own states, at +4, +3, +2, +1, 0, −1 and −2, the uncounted state at a charge of +4 misses being stable by 0.08 eV."], "on_the_method": {"known_error": "This sort of defect wasn't checked systematically, but donors' levels deeper than 0.1 eV were 0.4 eV from measured ones on average, and anion vacancies' 0.6 eV; formation energies were 0.5 eV off for Schottky and Frenkel pairs, nearly all in halides, and a like calculation of neutral oxygen vacancies was 0.8 eV off."}}, "run_times": {"this_property": ["Our DFT code, r²SCAN single point (9 atoms, 100 k-points): 7 s on 4 vCPUs (AMD EPYC).", "Our DFT code, HSE06 single point with band energies (9 atoms, 50 k-points, bands at 4 k-points): 43 s on 16 vCPUs (AMD EPYC).", "Our DFT code, r²SCAN single point with band energies (9 atoms, 162 k-points, bands at 4 k-points): 7 s on 4 vCPUs (AMD EPYC).", "Our DFT code, r²SCAN DFPT Γ-point phonons, permittivity and Born charges with their ground state (9 atoms, 100 k-points, further k-points of its own for the field's response): 17 s on 16 vCPUs (AMD EPYC).", "pydefect, finite-size charge corrections, 38 runs: 2 to 4 s each on 4 vCPUs, summing to 90 s.", "Its runs, timed or not, include those on the perfect crystal, and any on an element, but not those behind its hull of competing phases."]}}